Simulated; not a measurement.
{"formula": "KTl2VSe4", "space_group": "I-42m", "property": "refractive index and optical absorption", "method": {"name": "r²SCAN+rVV10 by independent particles, moved to HSE06's gap, without excitons, local fields, phonons or spin–orbit coupling", "program": "dft", "known_error": "In our tests on 54 crystals with direct gaps over 1.2 eV, it missed the refractive index measured below the gap by 3% on average, while Abbe numbers were about a quarter too high, and absorption near the edge was often only half the measured."}, "notes": ["If p, d or f levels of Tl form a band edge, spin–orbit coupling mixes them, which can brighten a weak or forbidden transition, though not one that parity forbids, and can shrink the spread between polarisations.", "The onsets share the error of HSE06's gap. We have no test on such crystals, and in our tests on other compounds of early transition metals HSE06 was usually wider than the measured gap, mostly an edge of absorption, by 0.4 to 1.0 eV.", "Coordinates of k are in the reciprocal axes of the conventional cell.", "The remaining notes are on the crystal's structure and ground state.", "The gap in r²SCAN+rVV10 is typically 20 to 30% too narrow, by our tests."], "structure": {"cell": {"a": 7.705, "c": 7.847}, "sites": [["K", "2a", 0, 0, 0], ["Tl", "4c", 0, 0.5, 0], ["V", "2b", 0, 0, 0.5], ["Se", "8i", 0.1749, 0.1749, 0.3395]], "relaxed_in": "r²SCAN+rVV10", "starting_structure": "a calculated one from the Open Quantum Materials Database"}, "values": {"refractive_index_at_long_wavelengths": 2.78, "electronic_permittivity": 7.72, "refractive_index_at_589_nm": 3.36, "refractive_index_at_589_nm_by_polarisation": {"across c": 3.58, "along c": 2.88}, "birefringence_at_long_wavelengths": 0.362, "birefringence_at_589_nm": 0.705, "abbe_number": null, "onset_of_direct_absorption_at_1_per_μm_eV": 2.22, "onset_above_band_gap_eV": 0.05, "onset_of_direct_absorption_at_10_per_μm_eV": 2.44, "direct_absorption_at_589_nm_per_μm": 0, "efficiency_of_an_ideal_solar_cell_0.5_μm_thick_by_direct_absorption_percent": 17.7}, "ground_state": {"method": "r²SCAN+rVV10", "program": "dft", "energy_above_hull_meV_per_atom": 4, "magnetic_order": "none"}, "notes_on_the_results": {"notes": ["Every transition is moved up by 0.52 eV, which makes the least direct gap 2.17 eV, as in HSE06. That is also its band gap.", "The transition across r²SCAN+rVV10's least direct gap, at the zone-boundary point k = (0.5, 0.5, 0), is weak: its Kane energy 2|p|²/m is 0.57 eV, as a mean over polarisations (0.86 across c and 0.00 along c). That is summed over the 2 transitions within about 0.03 eV of the lowest. The first transition at that point whose mean Kane energy is 1 eV or more lies 0.45 eV higher.", "Some polarisation reaches 1 per μm at 2.20 eV, and at 2.37 eV all of them do, a spread of 0.17 eV. By axis, it is first reached at 2.20 eV across c and 2.37 eV along c.", "Up to 9 eV, the mean ε₂, smoothed by 0.1 eV, has peaks of 9.8 at 3.5 eV, 11 at 4.8 eV and 6.7 at 5.9 eV.", "The mean index rises by 0.7285 from 656 to 486 nm, for an Abbe number of 3.3, which doesn't count, since the crystal absorbs at or near those wavelengths.", "Sunlight (AM1.5G) offers 11.2 mA/cm² above the band gap of 2.17 eV, of which a film 500 nm thick on a mirror, with no reflection at its front, absorbs 10.3. With only the radiative loss of a perfect absorber with that gap, a film's efficiency would be 17.7%."]}, "run_times": {"this_property": ["HSE06 single point with band energies (8 atoms, 45 k-points, bands at 5 k-points): 24 s on 16 vCPUs (Intel Xeon).", "r²SCAN+rVV10 single point with independent-particle optics (8 atoms, 72 k-points, 36-point k-mesh for the optics, 103 bands, k·p interpolation between the k-points): 24 s on 4 vCPUs (AMD EPYC).", "r²SCAN+rVV10 single point with independent-particle optics (8 atoms, 72 k-points, 1 k-point for the optics, 21 empty bands): 16 s on 4 vCPUs (AMD EPYC).", "Together these used 9.1 vCPU-minutes."]}}